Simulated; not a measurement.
{"formula": "Mg3PtO2(BO3)2", "space_group": "C2/m", "property": "Seebeck coefficient against doping and temperature", "of": {"carriers": "holes"}, "method": {"name": "Boltzmann equation at a constant relaxation time, on HSE06's bands with spin–orbit coupling", "program": "The DFT code and BoltzTraP2 26.3.1", "known_error": "In our only tests with gaps over 1 eV in r²SCAN, on three oxides and TiCoSb, whose gaps reach 2.2 eV, it fell short of all 14 measured coefficients, typically by a third. Our tests had bands that were fitted to HSE06's levels at fewer k-points. Our checks add no k-points between the lines that a note describes, so a value can occasionally be off by several times what they show, above all where many bands cross near an edge, as in a supercell."}, "notes": ["Each mass is that of one parabolic band with as many holes and the same conductivity or Seebeck coefficient.", "The values without an axis are for grains of all orientations side by side. In so low a symmetry the axes are the conductivity's principal ones, which are found anew at each doping and temperature.", "While one sign of carrier conducts, the coefficient depends on how the relaxation time changes with energy, and not on its length. The second set of values has scattering in proportion to the density of states, which in doped crystals missed measurements by more, nearly always falling short, and sometimes had the wrong sign.", "Doping only moves the Fermi level in the static crystal's bands, which is crude at 10²¹ per cm³. Phonon drag and polarons are left out, and whether the crystal can be so doped or so heated isn't calculated.", "The remaining notes are on the crystal's structure and ground state.", "In our tests on compounds of Rh, Ir, Pd, Pt or Au with oxygen or a halogen, the gap in r²SCAN was typically 30 to 50% narrower than HSE06's, which may itself be too wide."], "caution": "Some of these results are doubtful; see the notes after them.", "values": {"net_doping_per_cm3": [1e+18, 1e+19, 1e+20, 1e+21], "seebeck_coefficient_microvolt_per_K": {"300 K": [667, 471, 289, 142], "600 K": [784, 586, 389, 199], "900 K": [826, 628, 430, 233]}, "seebeck_coefficient_with_scattering_by_density_of_states_microvolt_per_K": {"300 K": [527, 330, 145, 35], "600 K": [672, 474, 279, 111], "900 K": [748, 549, 352, 167]}, "seebeck_coefficient_by_axis_microvolt_per_K": {"best conducting": {"300 K": [652, 456, 273, 126], "600 K": [767, 569, 372, 182], "900 K": [812, 614, 416, 221]}, "second": {"300 K": [658, 462, 280, 142], "600 K": [789, 590, 394, 207], "900 K": [836, 637, 439, 244]}, "third": {"300 K": [716, 520, 333, 166], "600 K": [805, 607, 409, 213], "900 K": [834, 636, 437, 238]}}, "conductivity_over_relaxation_time_1e18_per_ohm_m_s": {"300 K": [0.013, 0.13, 1.3, 10], "600 K": [0.0084, 0.084, 0.83, 7.4], "900 K": [0.0062, 0.062, 0.61, 5.7]}, "conductivity_over_relaxation_time_by_axis_1e18_per_ohm_m_s": {"best conducting": {"300 K": [0.02, 0.19, 1.8, 14], "600 K": [0.011, 0.11, 1.0, 9.0], "900 K": [0.0072, 0.072, 0.71, 6.5]}, "second": {"300 K": [0.012, 0.12, 1.2, 8.8], "600 K": [0.0076, 0.076, 0.75, 6.7], "900 K": [0.0058, 0.058, 0.57, 5.3]}, "third": {"300 K": [0.0085, 0.085, 0.86, 8.6], "600 K": [0.0071, 0.071, 0.7, 6.7], "900 K": [0.0055, 0.055, 0.55, 5.2]}}, "fermi_level_below_the_valence_band_top_eV": {"300 K": [-0.12, -0.06, 0.0, 0.08], "600 K": [-0.33, -0.21, -0.09, 0.04], "900 K": [-0.57, -0.39, -0.21, -0.02]}, "conductivity_mass_in_electron_masses": {"300 K": [2.1, 2.1, 2.2, 2.7], "600 K": [3.3, 3.3, 3.4, 3.8], "900 K": [4.6, 4.6, 4.6, 5.0]}, "seebeck_mass_in_electron_masses": {"300 K": [3.9, 3.9, 4.3, 5.6], "600 K": [4.8, 4.8, 4.8, 4.8], "900 K": [4.4, 4.4, 4.4, 4.2]}, "highest_power_factor_over_relaxation_time_1e10_W_per_m_K2_s": {"300 K": 21, "600 K": 29, "900 K": 31}, "doping_at_that_power_factor_per_cm3": {"300 K": 1e+21, "600 K": 1e+21, "900 K": 1e+21}, "seebeck_coefficient_at_that_power_factor_microvolt_per_K": {"300 K": 144, "600 K": 199, "900 K": 233}, "gap_of_these_bands_eV": 4.16}, "structure": {"cell": {"a": 16.818, "b": 3.118, "c": 5.214, "beta": 90.37}, "sites": [["Mg", "2a", 0, 0, 0], ["Mg", "4i", 0.185, 0, 0.3338], ["Pt", "2d", 0, 0.5, 0.5], ["B", "4i", 0.3503, 0, 0.1572], ["O", "4i", 0.0589, 0, 0.342], ["O", "4i", 0.3088, 0, 0.38], ["O", "4i", 0.3223, 0, 0.9164], ["O", "4i", 0.4363, 0, 0.1704]], "relaxed_in": "r²SCAN", "starting_structure": "a calculated one from the Open Quantum Materials Database"}, "ground_state": {"method": "r²SCAN", "program": "dft", "energy_above_hull_meV_per_atom": 0, "magnetic_order": "none"}, "notes_on_the_results": {"notes": ["HSE06's levels were calculated at every k-point. A rough fit to them, from r²SCAN's bands, served only to choose the first of those k-points.", "The bands have a gap of 4.16 eV, against a gap of 2.80 eV in r²SCAN with spin–orbit coupling.", "Within 0.3 eV of their top, the valence bands have maxima at Γ (one valley), at a point near k = (0.45, 0.18, −0.18) (4 valleys, 0.06 eV lower), at a point near k = (0.92, 0, 0.39) (2 valleys, 0.08 eV lower), at the zone-boundary point k = (0.5, 0.5, 0) (one valley, 0.10 eV lower) and further off at other points. Here k is in the reciprocal axes of the conventional cell. Valleys with a barrier of under 15 meV between them count as one. Where two bands cross, the interpolation can make the crossing look like a valley.", "The sums count the calculated bands' states within 1.2 eV of the band edges, with BoltzTraP2's limit on the Fermi function's argument (fd._FD_XMAX) set to 60. For the second set, our script finds the mean squared velocity at each energy in bins of 0.005 meV, on up to eight randomly shifted k-meshes.", "BoltzTraP2 interpolated the bands from 954 k-points that symmetry leaves distinct, and misses further points near the edges by about 1 meV. The crystal's lattice planes lie up to 8.4 Å apart, so each k-point near a band edge was put on a line of 16 across the zone, at right angles to those planes. As a check, the sums were repeated with lines of half as many, and with a Fourier series that is smoother from one line to the next, each time with other random shifts. That changes the given tables of Seebeck coefficients and conductivities by 1% or less, with a coefficient's size taken as at least 86 μV/K and at most 500.", "The highest power factor is sought among the dopings of 10¹⁷ to 10²¹ per cm³ that give the coefficient the carriers' own sign, and leave the Fermi level within 0.5 eV of the gap. At 600 and 900 K it is still rising at one of those limits."]}, "run_times": {"this_property": ["r²SCAN+SOC single point with band energies, 6 runs (14 atoms, 60 k-points): from 6 s (bands at 13 k-points) to 13 s (bands at 73 k-points) on 16 vCPUs (AMD EPYC), summing to 66 s.", "Gaussian-process model of a hybrid's correction to the bands, 4 runs: 1 to 2 s each on 4 vCPUs (AMD EPYC), summing to 6 s.", "HSE06+SOC single point with band energies, 3 runs (14 atoms, 36 k-points, light settings): from 34 s (bands at 12 k-points) to 55 s (bands at 18 k-points) on 16 vCPUs (AMD EPYC), summing to 2.2 min.", "HSE06+SOC single point with band energies, 8 runs (14 atoms, 36 k-points, light settings): from 2.8 min (bands at 47 k-points) to 10 min (bands at 150 k-points) on 16 vCPUs (Intel Xeon), summing to 47 min.", "BoltzTraP2, band interpolation and Boltzmann transport, 3 runs (14 atoms, 8 bands): from 21 s (482 irreducible k-points) to 58 s (954 irreducible k-points) on 4 vCPUs (AMD EPYC), summing to 1.8 min.", "BoltzTraP2, band interpolation and search for valleys (14 atoms, 8 bands, 287 irreducible k-points): 4 s on 4 vCPUs (AMD EPYC).", "Together these used 14 vCPU-hours."]}}